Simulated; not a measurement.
{"formula": "SrAu9Bi2", "space_group": "R-3m", "property": "optical response and colour of a metal", "method": {"name": "r²SCAN", "program": "dft", "known_error": "In our tests on 21 metals, its reflectance near 633 nm missed the measured one by 4 percentage points in the median, but by 19 to 28 in copper, TiN and AuAl₂, and in an earlier test by 38 in VN."}, "notes": ["The spectrum is that of independent particles, without local fields or spin–orbit coupling. The free electrons' damping isn't calculated, but taken as 0.1 eV. The transitions between bands are smeared by 0.1 eV, and their lifetimes, which would smooth peaks and dips, are left out.", "A reflectance is a flat surface's at normal incidence, and the colour is that of its mirror reflection in daylight. They and ε are means over polarisations. The film is free-standing and has that mean ε, and the sunlight is AM1.5G. The sphere is far smaller than the wavelength, and a value for a range is a mean over photon energy.", "r²SCAN puts the filled d bands of Au too high, so any transitions from them begin too low, in a true metal by some tenths of an eV.", "The lowest plasmon is taken as the first energy at which ε₁ rises through zero with an ε₂ under 2, or under 5 if that zero is sharp. The strongest peak of energy loss can lie far higher. Over 8 eV ε₁ often grazes zero, so the plasmon can be many eV wide, and another zero could have counted. Its energy hasn't been tested against measurement."], "values": {"unscreened_plasma_energy_of_free_electrons_eV": 3.81, "polarisation_of_plasmon_and_onset": "none, as they are those of the mean ε", "lowest_plasmon_eV": 10.92, "interband_onset_eV": null, "reflectance_percent": {"450 nm": 51, "550 nm": 56, "633 nm": 56, "650 nm": 56}, "permittivity_at_633_nm": {"ε1": -0.9, "ε2": 20}, "interband_ε2": {"0.5 eV": 73, "0.75 eV": 50, "1 eV": 43, "1.25 eV": 27, "1.5 eV": 24, "2 eV": 20, "3 eV": 15, "5 eV": 5.7}, "plasmonic_quality_−ε1/ε2_at_633_nm": 0.04, "colour_CIELAB": {"L*": 79, "a*": -1, "b*": 3, "C*": 3}, "sunlight_absorbed_by_an_opaque_piece_percent": 40, "daylight_through_a_10_nm_film_percent": 22, "width_of_hyperbolic_range_eV": 0.0, "absorption_of_a_small_sphere_in_water_um2_per_um3": {"400 to 700 nm": 15, "700 to 1350 nm": 5.2}, "mean_interband_ε2_from_800_to_2500_nm": 41}, "structure": {"cell": {"a": 5.667, "c": 27.77}, "sites": [["Sr", "3a", 0, 0, 0], ["Au", "3b", 0, 0, 0.5], ["Au", "6c", 0, 0, 0.3334], ["Au", "18h", 0.1655, 0.8345, 0.2504], ["Bi", "6c", 0, 0, 0.1492]], "relaxed_in": "r²SCAN", "starting_structure": "a calculated one from the Alexandria database"}, "ground_state": {"method": "r²SCAN", "program": "dft", "energy_above_hull_meV_per_atom": 16, "magnetic_order": "none"}, "notes_on_the_results": {"notes": ["The mean ε₁ first rises through zero at 2.06 eV, but with an ε₂ of 20 that is too damped to count as a plasmon. The lowest zero that is sharp, or has little loss, is the plasmon at 10.92 eV.", "Up to 8 eV, the mean ε₂ of the transitions between bands has a local peak of 74 at 0.5 eV. It is already over 1 at 0.3 eV, the lowest energy that is looked at, so no onset is given. A clear window, in which it stays under 1 just above the plasmon, is looked for only where the plasmon lies under 5 eV.", "At 633 nm, by axis, ε is 3.5 + 21i across c and −9.7 + 19i along c. Depending on the polarisation, it reflects 52% across c and 65% along c, a contrast of 13 points.", "The absorption of a small sphere of it in water has no strong, clear peak between 0.5 and 5 eV, but rises to 90 μm² per μm³ by 5 eV. The sphere's plasmon needs ε₁ near −3.5 and a small ε₂.", "From 1.43 eV to 2.27 eV, ε₁ is negative for one polarisation and positive for another, and that is the widest of several such stretches. But to count as hyperbolic it has to be larger in size than ε₂ in both, and no such range is 0.05 eV wide. Within that stretch it comes nearest at 1.96 eV, where ε is 3.5 + 21i across c and −9.7 + 18i along c."]}, "run_times": {"this_property": ["r²SCAN single point with independent-particle optics (12 atoms, 256 k-points, 186 bands, k·p interpolation between the k-points): 3.2 min on 4 vCPUs (Intel Xeon)."]}}